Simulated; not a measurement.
{"formula": "Be2SiO4", "space_group": "R-3", "property": "the elastic constants, and the bulk, shear and Young's moduli", "method": {"name": "small strains, starting from the crystal as relaxed in BEEF-vdW", "program": "VASP 6.6.1", "run_in": "BEEF-vdW", "as_run": ["VASP strained the relaxed crystal, in BEEF-vdW."], "in_general": "The cell is strained slightly along each independent direction, its atoms are relaxed, and the elastic constants are read from the stresses, in the ground state's own method and magnetic order. The moduli are Hill's means for a dense polycrystal at 0 K. They say how a perfect crystal gives at first, and nothing of when it yields or breaks. Our DFT code, VASP or ABINIT gives the forces and stresses, and our own scripts fit the constants to them. Outside our DFT code they also relax the atoms, and they correct VASP's stress for its cutoff."}, "notes": ["VASP strained the relaxed crystal, in BEEF-vdW."], "values": {"bulk_modulus_in_GPa": 172, "shear_modulus_in_GPa": 95, "Young's_modulus_in_GPa": 241}, "structure": {"cell": {"a": 12.603, "c": 8.341}, "sites": [["Be", "18f", 0.0153, 0.2099, 0.4156], ["Be", "18f", 0.0169, 0.2114, 0.0846], ["Si", "18f", 0.0154, 0.2111, 0.75], ["O", "18f", -0.0004, 0.6665, 0.5833], ["O", "18f", 0.086, 0.2084, 0.5854], ["O", "18f", 0.088, 0.2095, 0.2499], ["O", "18f", 0.0867, 0.2092, 0.9147]], "relaxed_in": "BEEF-vdW", "starting_structure": "a measured one from the Crystallography Open Database"}, "notes_on_the_results": {"notes": ["Elastic constants in GPa (atoms relaxed under strains of about 1%, x along a and y in the plane of a and b): C₁₁ = 303, C₁₂ = 129, C₁₃ = 78.9, C₃₃ = 372, C₄₄ = 84.3, C₁₄ = 0.3, C₁₅ = 0.1.", "A polycrystal, by Hill's mean: bulk modulus 172 GPa, shear modulus 95.1 GPa, Young's modulus 241 GPa, Poisson's ratio 0.27."]}, "run_times": {"this_calculation": ["The learned potential PET-OMat, finite-difference Hessian to precondition DFT's relaxation, 5 runs (42 atoms): 21 to 22 s each on 4 vCPUs (AMD EPYC), summing to 1.8 min.", "VASP, BEEF-vdW relaxation in a fixed cell for the elastic constants, 5 runs (42 atoms, 4×4×4 k-mesh): from 7.8 min (3 steps) to 24 min (4 steps) on 32 vCPUs, summing to 82 min.", "Together these used 44 vCPU-hours."]}}